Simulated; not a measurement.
{"material": "amorphous Sb₂₀Se₈₀", "family": "selector and phase-change alloys", "design": {"base": "Se", "second": "Sb", "second_percent": 20, "third": null, "third_percent": 0, "fourth": null, "fourth_percent": 0}, "nominal_atomic_percent": {"Sb": 20.0, "Se": 80.0}, "method": "One cell of this glass. A learned potential (a NEP) made a melt of about 100 atoms at 1400 K. The DFT code then cooled it on r²SCAN+rVV10's own forces, from 1200 to 300 K at 14 K/ps under 0.3 GPa, at Γ, with large-core PAW datasets, a cutoff of 300 eV, a smearing of 0.15 eV, steps of 10 fs and a loose convergence of the electrons. It then relaxed the atoms and the volume at 0 K, with its usual datasets. One cell's values scatter about the glass's. The load was chosen to bring six trial glasses near their measured densities when a learned potential cooled them. So fast a quench leaves more disorder than a real glass has, and the composition may really crystallise or unmix. The DFT code calculated the cells in r²SCAN+rVV10 at Γ, without spin. A cell counts as relaxed if no force is over 0.15 eV/Å. A learned potential proposes how the ions follow a strain or a field, and directions in which it slides are pinned. That can leave one cell's modulus a fifth too high. The moduli are Voigt's averages, an upper bound. Neighbours are counted within 0.4 Å of the sum of their covalent radii but not across four-membered rings, and their means are over the atoms. The mean bond length averages each kind of bond's median. The formation energy is from the elements' crystals, in the same build and at the same cutoff but on their own k-meshes, with no correction. The electrons' responses are plain r²SCAN's. ε∞ and the Born charges are by perturbation theory, on a shifted 2×2×2 mesh. The spectrum is the DFT code's, of independent electrons on a 2×2×2 mesh, with the empty bands raised by HSE06's shift. Tauc's line is fitted where α is 100,000 to 400,000 per cm. The index is at 1550 nm, from that spectrum alone. The index leaves out the defects' absorption, below the Tauc gap or under 0.25 eV in r²SCAN. From that cut up to the foot of the range of Tauc's fit, or to 0.2 eV above the cut if that is higher, ε₂ is capped by a curve of Tauc's form, (1 − cut/E)², which is scaled to meet the spectrum there, so that ε₂ falls to zero with no step. That shape is a choice. The cut, and the share of ε₂ that the cap keeps, are the whole glass's. A nearly gapless cell's index can be a fifth from the others'. In plain r²SCAN this cell's gap is 0.62 eV at Γ, but 0.50 eV on the spectrum's mesh, so a gap at Γ overstates its band gap.", "check_against_measurements": "None of these values has been checked against measurements.", "atoms_in_the_cell": {"Sb": 20, "Se": 80}, "density_g_per_cm3": 4.815, "youngs_modulus_gpa": null, "mean_coordination": 2.34, "mean_bond_length_angstrom": 2.533, "formation_energy_ev_per_atom": -0.04, "static_dielectric_constant": 17.02, "refractive_index": 2.99, "tauc_gap_ev": 1.409, "bulk_modulus_gpa": null, "shear_modulus_gpa": null, "electronic_dielectric_constant": 9.707, "hse06_gap_between_levels_at_gamma_ev": 0.975, "failures": [], "structure_relaxed_by_dft": {"cubic_cell_side_angstrom": 14.452, "positions_angstrom": {"Sb": [[10.349, 2.6, 6.325], [7.734, 11.355, 0.294], [13.26, 8.385, 10.931], [8.519, 0.037, 8.176], [9.675, 0.416, 11.615], [4.049, 0.215, 3.271], [13.885, 3.398, 4.997], [1.499, 10.367, 1.98], [1.177, 9.963, 6.199], [5.529, 5.351, 0.086], [2.897, 5.388, 9.855], [2.015, 11.556, 11.62], [0.59, 6.984, 0.078], [4.844, 8.924, 10.607], [14.323, 6.495, 7.36], [10.625, 5.153, 9.683], [5.787, 11.736, 8.732], [10.157, 7.267, 13.394], [0.693, 0.663, 12.164], [0.974, 0.221, 7.563]], "Se": [[3.382, 10.812, 9.259], [4.987, 8.769, 6.161], [6.484, 9.209, 7.934], [9.672, 2.222, 8.969], [13.585, 5.591, 1.907], [11.762, 10.303, 12.034], [1.966, 13.851, 10.231], [1.067, 4.393, 2.409], [9.548, 4.785, 12.439], [6.376, 11.179, 3.811], [2.989, 13.133, 6.831], [14.093, 8.303, 4.815], [10.652, 3.462, 3.758], [3.112, 2.094, 4.896], [3.984, 2.319, 11.95], [4.416, 7.057, 1.799], [6.228, 14.213, 4.692], [8.54, 11.711, 6.294], [2.95, 3.024, 8.659], [3.504, 9.057, 12.902], [1.288, 2.704, 0.708], [12.926, 1.248, 10.78], [6.531, 10.895, 11.062], [12.905, 0.736, 2.357], [4.456, 3.208, 1.151], [1.622, 8.134, 3.545], [1.873, 8.067, 7.834], [1.649, 13.397, 1.47], [11.077, 0.029, 6.012], [10.69, 1.491, 2.53], [5.193, 3.461, 8.104], [12.815, 12.283, 11.424], [10.608, 6.27, 1.307], [10.818, 5.318, 6.84], [9.816, 12.93, 4.773], [4.032, 12.539, 13.036], [3.909, 5.456, 3.428], [1.304, 4.942, 5.88], [13.988, 11.601, 3.32], [14.29, 10.898, 8.229], [13.008, 6.575, 12.868], [6.759, 5.489, 10.804], [10.952, 7.736, 9.878], [6.32, 0.29, 9.744], [10.336, 13.495, 13.797], [14.27, 9.457, 0.213], [10.104, 10.26, 7.473], [9.017, 10.376, 2.375], [11.147, 9.797, 1.482], [2.731, 12.781, 4.494], [5.126, 5.573, 6.983], [7.7, 2.73, 6.068], [12.882, 2.645, 7.299], [12.963, 3.383, 11.81], [8.481, 6.595, 2.272], [11.254, 3.502, 13.471], [8.146, 5.678, 8.949], [0.952, 1.17, 4.846], [14.355, 12.81, 13.252], [7.296, 7.698, 11.646], [7.08, 0.004, 11.965], [10.524, 7.99, 4.511], [5.606, 2.267, 13.705], [8.358, 13.869, 0.611], [9.805, 12.984, 9.834], [13.449, 12.93, 7.387], [0.293, 5.406, 9.774], [12.318, 11.866, 1.701], [7.369, 4.589, 1.819], [6.417, 8.859, 4.323], [1.974, 7.568, 11.849], [5.852, 5.152, 4.766], [13.576, 1.892, 0.378], [3.009, 4.47, 12.295], [2.978, 14.3, 14.197], [9.208, 6.901, 6.035], [5.462, 11.406, 1.636], [11.604, 9.726, 5.859], [7.323, 1.73, 3.998], [7.548, 7.653, 14.029]]}}, "notes_on_the_results": {"why_null": "Values of youngs_modulus_gpa, bulk_modulus_gpa and shear_modulus_gpa that aren't known to be sound are left out."}, "run_times": ["melt and quench on a learned NEP in LAMMPS, and an anneal on PET-MAD-S 1.6, of which only 4 hot melts are used here, 6 runs (100 atoms): 1,118 to 1,157 s each on 4 vCPUs (AMD EPYC).", "r²SCAN+rVV10 dynamics in the DFT code, for one of a quench's four stages, 15 runs (100 atoms): 151 to 247 s each on one H200.", "r²SCAN+rVV10 relaxation, 4 runs (100 atoms): 155 to 391 s each on 8 vCPUs (AMD EPYC, Intel Xeon).", "r²SCAN optical spectrum and HSE06 levels in the DFT code, 4 runs (100 atoms): 187 to 225 s each on 16 vCPUs (AMD EPYC, Intel Xeon).", "r²SCAN+rVV10 dynamics in the DFT code, for one of a quench's four stages (100 atoms): 180 s on one H100.", "r²SCAN+rVV10 elastic constants in the DFT code, with the ions' moves proposed by the learned potential PET-MAD-S 1.6, 4 runs (100 atoms): 262 to 551 s each on 16 vCPUs (AMD EPYC, Intel Xeon).", "r²SCAN response to a field in the DFT code, 4 runs (100 atoms): 523 to 1,257 s each on 16 vCPUs (Intel Xeon).", "r²SCAN+rVV10 force constants in the DFT code, along moves proposed by the learned potential PET-MAD-S 1.6, 4 runs (100 atoms): 119 to 632 s each on 16 vCPUs (Intel Xeon)."]}